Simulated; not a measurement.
{"formula": "Ba3V2S8", "space_group": "R-3m", "property": "phonon spectrum", "method": {"name": "harmonic phonons by finite displacements in r²SCAN+rVV10", "program": "Our DFT code for the forces and phonopy 4.13 for the interpolation, with our own scripts for the force constants and sums", "known_error": "In our tests of r²SCAN, 11 of 136 crystals with a measured structure had an imaginary mode, and in 7 crystals whose lowest mode was at 20i to 73i cm⁻¹, VASP's lay within 9 cm⁻¹ of it."}, "notes": ["The force constants are from frozen waves at 4 distinct wavevectors, on a superlattice that is at least 13 Å across.", "The LO–TO splitting is from Born charges and ε∞ found by perturbation theory in our DFT code with r²SCAN.", "The optical frequencies at Γ are without the shift of the longitudinal modes.", "The zone's boundary is listed only where a wave doubles the cell.", "The dispersion's lines are in the reciprocal axes of the conventional cell, and run from Γ up to the wave that doubles the primitive cell. A point with * is interpolated, which is least sure for the lowest branches, and can make a real mode imaginary. At ζ = 0 the longitudinal modes have their shift for that direction.", "A negative frequency is an imaginary one.", "Wavevectors q are in the reciprocal axes of the conventional cell.", "The remaining notes are on the crystal's structure and ground state.", "The gap in r²SCAN+rVV10 is typically 20 to 30% too narrow, by our tests."], "caution": "Some of these results are doubtful; see the notes after them.", "values": {"has_imaginary_modes": true, "most_imaginary_frequency_cm-1": -35, "most_imaginary_at": "q = (0, 0, 3/2)", "highest_frequency_cm-1": 555, "optical_frequencies_at_gamma_cm-1": [-32, -32, 65, 65, 71, 71, 75, 82, 86, 86, 93, 93, 97, 97, 102, 102, 130, 137, 172, 172, 177, 177, 211, 211, 213, 215, 215, 215, 448, 450, 484, 484, 484, 484, 524, 528], "highest_longitudinal_frequency_at_gamma_cm-1": 554, "frequencies_at_zone_boundary_cm-1": {"q = (0, 0, 3/2)": [-35, -35, 39, 39, 41, 41, 70, 70, 73, 78, 91, 91, 92, 92, 96, 96, 99, 104, 104, 128, 145, 168, 168, 181, 181, 212, 212, 214, 214, 214, 217, 447, 449, 482, 482, 488, 488, 529, 555], "q = (0, 1/2, 1)": [-23, 26, 41, 58, 61, 61, 66, 71, 76, 82, 92, 94, 96, 97, 98, 111, 126, 137, 142, 143, 153, 165, 175, 181, 185, 188, 192, 195, 196, 214, 222, 439, 440, 481, 482, 506, 511, 521, 530], "q = (1/2, 0, 1/2)": [-21, 17, 38, 56, 58, 61, 71, 77, 80, 82, 83, 86, 92, 94, 102, 118, 129, 137, 141, 142, 153, 167, 175, 175, 186, 188, 193, 195, 198, 218, 219, 440, 440, 478, 484, 506, 512, 521, 525]}, "dispersion_cm-1": {"(ζ, 0, 0)": {"ζ = 0": [-32, -17, 0, 0, 0, 65, 65, 71, 75, 75, 82, 86, 86, 93, 93, 97, 102, 102, 127, 130, 137, 172, 172, 177, 178, 211, 212, 213, 215, 215, 215, 448, 450, 484, 484, 484, 519, 524, 528], "ζ = 3/4*": [-28, 22, 35, 43, 56, 61, 70, 71, 74, 79, 86, 91, 94, 96, 100, 111, 115, 116, 121, 128, 135, 170, 174, 178, 186, 201, 201, 206, 209, 215, 218, 442, 446, 480, 486, 497, 505, 522, 539], "ζ = 1*": [-34, -34, 27, 27, 52, 52, 60, 70, 70, 77, 87, 91, 92, 92, 95, 95, 101, 104, 104, 128, 152, 168, 168, 180, 180, 212, 212, 213, 214, 214, 217, 447, 450, 482, 482, 487, 487, 529, 555], "ζ = 3/2": [-23, 26, 41, 58, 61, 61, 66, 71, 76, 82, 92, 94, 96, 97, 98, 111, 126, 137, 142, 143, 153, 165, 175, 181, 185, 188, 192, 195, 196, 214, 222, 439, 440, 481, 482, 506, 511, 521, 530]}, "(ζ, ζ, 0)": {"ζ = 0": [-32, -17, 0, 0, 0, 65, 65, 71, 75, 75, 82, 86, 86, 93, 93, 97, 102, 102, 127, 130, 137, 172, 172, 177, 178, 211, 212, 213, 215, 215, 215, 448, 450, 484, 484, 484, 519, 524, 528], "ζ = 1/3*": [-15, -14, 38, 60, 65, 67, 71, 72, 77, 80, 84, 88, 98, 113, 122, 125, 127, 127, 133, 134, 138, 171, 175, 182, 188, 195, 195, 202, 203, 205, 208, 438, 439, 485, 485, 511, 513, 517, 519], "ζ = 1/2": [-23, 26, 41, 58, 61, 61, 66, 71, 76, 82, 92, 94, 96, 97, 98, 111, 126, 137, 142, 143, 153, 165, 175, 181, 185, 188, 192, 195, 196, 214, 222, 439, 440, 481, 482, 506, 511, 521, 530]}, "(0, 0, ζ)": {"ζ = 0": [-32, -32, 0, 0, 0, 65, 65, 71, 71, 75, 82, 86, 86, 93, 93, 97, 97, 102, 102, 137, 165, 172, 172, 177, 177, 211, 211, 213, 215, 215, 215, 448, 450, 484, 484, 484, 484, 528, 554], "ζ = 3/4*": [-33, -33, 20, 20, 47, 57, 57, 69, 69, 76, 85, 91, 91, 92, 95, 95, 98, 103, 103, 131, 157, 169, 169, 179, 179, 211, 211, 213, 215, 215, 217, 447, 450, 483, 483, 486, 486, 529, 554], "ζ = 3/2": [-35, -35, 39, 39, 41, 41, 70, 70, 73, 78, 91, 91, 92, 92, 96, 96, 99, 104, 104, 128, 145, 168, 168, 181, 181, 212, 212, 214, 214, 214, 217, 447, 449, 482, 482, 488, 488, 529, 555]}}, "density_of_states": {"bin_width_cm-1": 40, "percent_of_modes": [5, 16, 19, 11, 16, 10, 0, 0, 0, 0, 2, 4, 11, 4], "percent_imaginary": 2.9}, "mean_frequency_cm-1": null, "zero_point_energy_meV_per_atom": null, "vibrational_entropy_J_per_K_mol_atoms": null, "isochoric_heat_capacity_J_per_K_mol_atoms": null}, "structure": {"cell": {"a": 6.659, "c": 26.192}, "sites": [["Ba", "3a", 0, 0, 0], ["Ba", "6c", 0, 0, 0.2096], ["V", "6c", 0, 0, 0.4077], ["S", "6c", 0, 0, 0.3265], ["S", "18h", 0.1613, 0.8387, 0.1043]], "relaxed_in": "r²SCAN+rVV10", "starting_structure": "a calculated one from the Open Quantum Materials Database"}, "ground_state": {"method": "r²SCAN+rVV10", "program": "our DFT code", "energy_above_hull_meV_per_atom": 0, "magnetic_order": "none"}, "notes_on_the_results": {"notes": ["There are imaginary modes at 4 of the 4 wavevectors that were calculated. The lowest calculated mode is 35i cm⁻¹ at q = (0, 0, 3/2). It has 56% of its kinetic energy on Ba and 43% on S, and moves the atoms mostly perpendicular to c. S moves furthest. So the crystal would distort at 0 K, unless zero-point motion prevents it. Heat can make such a structure stable, which harmonic phonons can't show.", "The sums over the modes don't count as values, since they need every mode to be real. With every imaginary mode, which is 2.9% of all, taken as a real one of the same size, the sums over the zone give a mean frequency of 196 cm⁻¹, a zero-point energy of 36.4 meV per atom, and at 298 K an entropy of 36.0 and a heat capacity of 22.4 J/(K·mol of atoms). The lowest gap in the spectrum runs from 222 to 438 cm⁻¹."]}, "run_times": {"this_property": ["Our DFT code, r²SCAN+rVV10 single point (13 atoms, 128 k-points): 20 s on 4 vCPUs (AMD EPYC).", "Our DFT code, r²SCAN+rVV10 single point, 44 runs: from 15 s (13 atoms, 128 k-points) to 38 s (26 atoms, 64 k-points) on 16 vCPUs (AMD EPYC), summing to 20 min.", "Our DFT code, r²SCAN DFPT permittivity and Born charges with their ground state (13 atoms, 49 k-points, further k-points of its own for the field's response): 29 s on 16 vCPUs (AMD EPYC).", "phonopy, phonon spectrum and thermal properties from given force constants (13 atoms): 3 s on 4 vCPUs (AMD EPYC).", "phonopy, phonon density of states from given force constants (13 atoms): 2 s on 4 vCPUs (AMD EPYC).", "phonopy, phonon dispersion from given force constants (13 atoms): 2 s on 4 vCPUs (AMD EPYC).", "Together these used 5.6 vCPU-hours."]}}